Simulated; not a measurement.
{"formula": "Ca(HSeO3)2·H2O", "space_group": "P-1", "property": "Seebeck coefficient against doping and temperature", "of": {"carriers": "electrons"}, "method": {"name": "Boltzmann equation at a constant relaxation time, on HSE06's bands with spin–orbit coupling, as our own script fitted them to its levels and r²SCAN's", "program": "The DFT code and BoltzTraP2 26.3.1", "known_error": "In our only tests with gaps over 1 eV in r²SCAN, on three oxides and TiCoSb, whose gaps reach 2.2 eV, it fell short of all 14 measured coefficients, typically by a third."}, "notes": ["BoltzTraP2 interpolated the bands from 204 k-points that symmetry leaves distinct, and misses further points near the edges by about 1 meV.", "Each mass is that of one parabolic band with as many electrons and the same conductivity or Seebeck coefficient.", "The values without an axis are for grains of all orientations side by side. In so low a symmetry the axes are the conductivity's principal ones, which are found anew at each doping and temperature.", "While one sign of carrier conducts, the coefficient depends on how the relaxation time changes with energy, and not on its length. The second set of values has scattering in proportion to the density of states, which in doped crystals missed measurements by more, nearly always falling short, and sometimes had the wrong sign.", "The highest power factor is sought among the dopings of 10¹⁷ to 10²¹ per cm³ that give the coefficient the carriers' own sign, and leave the Fermi level within 0.5 eV of the gap.", "Doping only moves the Fermi level in the static crystal's bands, which is crude at 10²¹ per cm³. Phonon drag and polarons are left out, and whether the crystal can be so doped or so heated isn't calculated.", "The remaining notes are on the crystal's structure and ground state.", "The gap in r²SCAN is typically 20 to 30% too narrow, by our tests."], "values": {"net_doping_per_cm3": [1e+18, 1e+19, 1e+20, 1e+21], "seebeck_coefficient_microvolt_per_K": {"300 K": [-592, -394, -200, -56], "600 K": [-668, -470, -273, -93], "900 K": [-706, -508, -310, -117]}, "seebeck_coefficient_with_scattering_by_density_of_states_microvolt_per_K": {"300 K": [-556, -358, -165, -17], "600 K": [-623, -425, -228, -48], "900 K": [-664, -465, -268, -76]}, "seebeck_coefficient_by_axis_microvolt_per_K": {"best conducting": {"300 K": [-590, -392, -198, -57], "600 K": [-666, -468, -272, -98], "900 K": [-708, -510, -313, -123]}, "second": {"300 K": [-589, -391, -198, -55], "600 K": [-667, -469, -272, -88], "900 K": [-703, -505, -307, -110]}, "third": {"300 K": [-609, -411, -215, -55], "600 K": [-678, -479, -281, -88], "900 K": [-711, -513, -314, -118]}}, "conductivity_over_relaxation_time_1e18_per_ohm_m_s": {"300 K": [0.017, 0.17, 1.7, 13], "600 K": [0.015, 0.15, 1.4, 12], "900 K": [0.012, 0.12, 1.2, 9.2]}, "conductivity_over_relaxation_time_by_axis_1e18_per_ohm_m_s": {"best conducting": {"300 K": [0.025, 0.25, 2.4, 19], "600 K": [0.021, 0.21, 2.0, 16], "900 K": [0.017, 0.17, 1.6, 13]}, "second": {"300 K": [0.022, 0.22, 2.2, 16], "600 K": [0.019, 0.19, 1.8, 14], "900 K": [0.015, 0.15, 1.4, 11]}, "third": {"300 K": [0.0053, 0.053, 0.55, 4.9], "600 K": [0.0051, 0.051, 0.51, 4.1], "900 K": [0.0042, 0.042, 0.41, 3.3]}}, "fermi_level_above_the_conduction_band_bottom_eV": {"300 K": [-0.12, -0.06, 0.01, 0.15], "600 K": [-0.29, -0.17, -0.04, 0.13], "900 K": [-0.49, -0.31, -0.12, 0.1]}, "conductivity_mass_in_electron_masses": {"300 K": [1.6, 1.6, 1.6, 2.1], "600 K": [1.9, 1.9, 1.9, 2.4], "900 K": [2.4, 2.4, 2.4, 3.0]}, "seebeck_mass_in_electron_masses": {"300 K": [2.1, 2.1, 2.1, 1.9], "600 K": [1.9, 1.9, 1.9, 1.6], "900 K": [1.7, 1.7, 1.7, 1.5]}, "highest_power_factor_over_relaxation_time_1e10_W_per_m_K2_s": {"300 K": 7.2, "600 K": 14, "900 K": 16}, "doping_at_that_power_factor_per_cm3": {"300 K": 2e+20, "600 K": 3e+20, "900 K": 4e+20}, "seebeck_coefficient_at_that_power_factor_microvolt_per_K": {"300 K": -155, "600 K": -173, "900 K": -187}, "gap_of_these_bands_eV": 5.85}, "structure": {"cell": {"a": 6.736, "b": 6.946, "c": 7.387, "alpha": 71.78, "beta": 89.44, "gamma": 88.43}, "sites": [["Ca", "2i", 0.1213, 0.2724, 0.4255], ["H", "2i", 0.0139, 0.0438, 0.1546], ["H", "2i", 0.2937, 0.7116, 0.0133], ["H", "2i", 0.3266, 0.9308, 0.8831], ["H", "2i", 0.4658, 0.7404, 0.763], ["Se", "2i", 0.1364, 0.3204, 0.9001], ["Se", "2i", 0.3438, 0.7529, 0.4617], ["O", "2i", 0.0938, 0.579, 0.1493], ["O", "2i", 0.1076, 0.1573, 0.1414], ["O", "2i", 0.1442, 0.1429, 0.7859], ["O", "2i", 0.1904, 0.9155, 0.5214], ["O", "2i", 0.2079, 0.5442, 0.543], ["O", "2i", 0.3953, 0.7989, 0.9346], ["O", "2i", 0.4731, 0.2894, 0.3549]], "relaxed_in": "r²SCAN", "starting_structure": "a calculated one from the Materials Project"}, "ground_state": {"method": "r²SCAN", "program": "dft", "energy_above_hull_meV_per_atom": 0, "magnetic_order": "none"}, "notes_on_the_results": {"notes": ["The bands are r²SCAN's, corrected by a fit to HSE06's own levels at 40 k-points. Near the edges the fit misses a point that is left out of it by about 4 meV, on average.", "The bands have a gap of 5.85 eV, against a gap of 4.80 eV in r²SCAN with spin–orbit coupling.", "Within 0.3 eV of their bottom, the conduction bands have minima at the zone-boundary point k = (0.5, 0, 0.5) (one valley). Here k is in the reciprocal axes of the conventional cell. Valleys with a barrier of under 15 meV between them count as one."]}, "run_times": {"this_property": ["r²SCAN+SOC single point with band energies, 5 runs (28 atoms, 36 k-points): from 35 s (bands at 10 k-points) to 95 s (bands at 80 k-points) on 16 vCPUs (Intel Xeon), summing to 4.9 min.", "Gaussian-process model of a hybrid's correction to the bands, 3 runs: 1 to 2 s each on 4 vCPUs (AMD EPYC), summing to 5 s.", "HSE06+SOC single point with band energies, 4 runs (28 atoms, 18 k-points, light settings): from 95 s to 3.8 min (both of those: bands at 9 k-points) on 32 vCPUs (Intel Xeon), summing to 9.2 min.", "BoltzTraP2, band interpolation and Boltzmann transport (28 atoms, 14 bands, 204 irreducible k-points): 4 s on 4 vCPUs (AMD EPYC).", "BoltzTraP2, band interpolation and search for valleys (28 atoms, 14 bands, 204 irreducible k-points): 2 s on 4 vCPUs (AMD EPYC).", "Together these used 6.2 vCPU-hours."]}}